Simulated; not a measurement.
{"formula": "RbK2CdH5", "space_group": "I4/mcm", "property": "effective masses", "method": {"name": "r²SCAN without spin–orbit coupling or phonons, as the bare bands' conductivity masses, averaged over each edge's carriers at 300 K", "program": "The DFT code and BoltzTraP2 26.3.1", "known_error": "In our tests against HSE06 with spin–orbit coupling, r²SCAN's mean masses were 8% off for the electrons of 12 semiconductors and 13% off for the holes of nine, which were mostly too light."}, "notes": ["A carrier's mass is the harmonic mean over directions.", "The distance to the next band is the least at one k-point, among the states within 0.1 eV of the edge.", "Coordinates of k are in the reciprocal axes of the conventional cell.", "The remaining notes are on the crystal's structure and ground state.", "The gap in r²SCAN is typically 20 to 30% too narrow, by our tests."], "structure": {"cell": {"a": 7.685, "c": 11.845}, "sites": [["Rb", "4a", 0, 0, 0.25], ["K", "8h", 0.1803, 0.6803, 0], ["Cd", "4b", 0, 0.5, 0.25], ["H", "4c", 0, 0, 0], ["H", "16l", 0.1323, 0.6323, 0.3452]], "relaxed_in": "r²SCAN", "starting_structure": "a calculated one from the Alexandria database"}, "values": {"electron_mass_mₑ": 0.65, "electron_masses_by_direction_mₑ": {"in the ab plane": 0.72, "along c": 0.54}, "electron_density_of_states_mass_mₑ": 1.6, "effective_density_of_conduction_states_at_300_K_per_cm3": 5.1e+19, "conduction_bottom_at": "near k = (0.33, 0, 0)", "distance_to_the_next_conduction_band_eV": 0.01, "hole_mass_mₑ": 2.3, "hole_masses_by_direction_mₑ": {"in the ab plane": 4.3, "along c": 1.2}, "hole_density_of_states_mass_mₑ": 2.4, "effective_density_of_valence_states_at_300_K_per_cm3": 9.1e+19, "valence_top_at": "Γ", "distance_to_the_next_valence_band_eV": 0.43}, "ground_state": {"method": "r²SCAN", "program": "dft", "energy_above_hull_meV_per_atom": 0, "magnetic_order": "none"}, "run_times": {"this_property": ["r²SCAN single point with band energies, 2 runs (18 atoms, 3×3×3 k-mesh): 11 s (bands at 1 k-point) and 22 s (bands at 22 k-points) on 4 vCPUs (Intel Xeon).", "r²SCAN single point with band energies, 5 runs (18 atoms, 3×3×3 k-mesh): from 8 s (bands at 111 k-points) to 19 s (bands at 320 k-points) on 16 vCPUs (Intel Xeon), summing to 78 s.", "BoltzTraP2, band interpolation and Boltzmann transport (18 atoms, 5 bands, 470 irreducible k-points): 9 s on 4 vCPUs (AMD EPYC).", "Together these used 24 vCPU-minutes."]}}